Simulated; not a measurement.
{"formula": "BaAsF", "space_group": "Cmcm", "property": "Seebeck coefficient against doping and temperature", "of": {"carriers": "electrons"}, "method": {"name": "Boltzmann equation at a constant relaxation time, on HSE06's bands with spin–orbit coupling, as our own script fitted them to its levels and r²SCAN's", "program": "The DFT code and BoltzTraP2 26.3.1", "known_error": "In our tests on five undoped semimetals at 300 K, it had the wrong sign in two, and missed the measured coefficients by 8 to 79 μV/K, while it gave another, Fe₂VAl, a false gap of about 1 eV. In later tests with the DFT code on ScAs and WSi₂, whose bands overlap by over 1 eV, it had the right signs, and missed their small coefficients by up to 7 μV/K. Our only test on a doped crystal whose bands overlap by over 0.1 eV in r²SCAN was Cu₃SbSe₄, which is really a semiconductor, and there it missed measured coefficients by up to 370 μV/K."}, "notes": ["Each mass is that of one parabolic band with as many electrons and the same conductivity or Seebeck coefficient. Those are of the electrons alone, and count the undoped crystal's own among them.", "While one sign of carrier conducts, the coefficient depends on how the relaxation time changes with energy, and not on its length. The second set of values has scattering in proportion to the density of states, which in doped crystals missed measurements by more, nearly always falling short, and sometimes had the wrong sign. Among undoped semimetals it had the measured sign in CoSi, NbP, NbAs, TaAs and ScAs, but on r²SCAN's bands not in Fe₂VAl.", "Doping only moves the Fermi level in the static crystal's bands, which is crude at 10²¹ per cm³. Phonon drag and polarons are left out, and whether the crystal can be so doped or so heated isn't calculated."], "caution": "Some of these results are doubtful; see the notes after them.", "values": {"net_doping_per_cm3": [1e+18, 1e+19, 1e+20, 1e+21], "seebeck_coefficient_microvolt_per_K": {"300 K": [-1, -2, -6, -1], "600 K": [0, 0, 0, 2], "900 K": [0, 0, 0, 3]}, "seebeck_coefficient_with_scattering_by_density_of_states_microvolt_per_K": {"300 K": [-8, -9, -11, -6], "600 K": [-15, -15, -14, -9], "900 K": [-20, -20, -19, -12]}, "seebeck_coefficient_by_axis_microvolt_per_K": {"a": {"300 K": [-1, -1, -1, 0], "600 K": [-3, -3, -2, -1], "900 K": [-5, -5, -5, -1]}, "b": {"300 K": [0, 0, -1, 16], "600 K": [4, 4, 5, 9], "900 K": [2, 2, 3, -8]}, "c": {"300 K": [-1, -2, -7, -1], "600 K": [1, 0, 1, 2], "900 K": [1, 1, 1, 4]}}, "conductivity_over_relaxation_time_1e18_per_ohm_m_s": {"300 K": [250, 250, 250, 260], "600 K": [250, 250, 250, 250], "900 K": [250, 250, 250, 250]}, "conductivity_over_relaxation_time_by_axis_1e18_per_ohm_m_s": {"a": {"300 K": [120, 120, 120, 120], "600 K": [120, 120, 120, 120], "900 K": [120, 120, 120, 120]}, "b": {"300 K": [0.42, 0.42, 0.43, 0.35], "600 K": [0.42, 0.42, 0.42, 0.36], "900 K": [0.41, 0.41, 0.41, 0.39]}, "c": {"300 K": [620, 620, 630, 650], "600 K": [640, 640, 640, 630], "900 K": [640, 640, 640, 630]}}, "undoped_seebeck_coefficient_microvolt_per_K": {"300 K": -1, "600 K": 0, "900 K": 0}, "undoped_seebeck_coefficient_with_scattering_by_density_of_states_microvolt_per_K": {"300 K": -8, "600 K": -15, "900 K": -20}, "undoped_seebeck_coefficient_by_axis_microvolt_per_K": {"a": {"300 K": -1, "600 K": -3, "900 K": -5}, "b": {"300 K": 0, "600 K": 4, "900 K": 2}, "c": {"300 K": -1, "600 K": 1, "900 K": 1}}, "undoped_conductivity_over_relaxation_time_1e18_per_ohm_m_s": {"300 K": 250, "600 K": 250, "900 K": 250}, "undoped_conductivity_over_relaxation_time_by_axis_1e18_per_ohm_m_s": {"a": {"300 K": 120, "600 K": 120, "900 K": 120}, "b": {"300 K": 0.42, "600 K": 0.42, "900 K": 0.41}, "c": {"300 K": 620, "600 K": 640, "900 K": 640}}, "undoped_carriers_of_each_sign_per_cm3": {"300 K": 1.4e+21, "600 K": 1.4e+21, "900 K": 1.4e+21}, "fermi_level_above_the_conduction_band_bottom_eV": {"300 K": [0.36, 0.36, 0.37, 0.52], "600 K": [0.36, 0.36, 0.37, 0.52], "900 K": [0.36, 0.37, 0.38, 0.53]}, "conductivity_mass_in_electron_masses": {"300 K": [0.43, 0.43, 0.44, 0.47], "600 K": [0.44, 0.44, 0.44, 0.46], "900 K": [0.45, 0.45, 0.45, 0.46]}, "seebeck_mass_in_electron_masses": {"300 K": [0.57, 0.55, 0.4, 0.58], "600 K": [0.63, 0.63, 0.61, 0.52], "900 K": [0.64, 0.64, 0.62, 0.53]}, "highest_power_factor_over_relaxation_time_1e10_W_per_m_K2_s": {"300 K": 1.1, "600 K": 7.5e-07}, "doping_at_that_power_factor_per_cm3": {"300 K": 2e+20, "600 K": 1e+17}, "seebeck_coefficient_at_that_power_factor_microvolt_per_K": {"300 K": -7, "600 K": 0}, "overlap_of_these_bands_eV": 1.05}, "structure": {"cell": {"a": 4.471, "b": 14.614, "c": 4.336}, "sites": [["Ba", "4c", 0, 0.1503, 0.25], ["As", "4c", 0, 0.4586, 0.25], ["F", "4c", 0, 0.7463, 0.25]], "relaxed_in": "r²SCAN+rVV10", "starting_structure": "a calculated one from the Alexandria database"}, "ground_state": {"method": "r²SCAN+rVV10", "program": "dft", "energy_above_hull_meV_per_atom": 0, "magnetic_order": "none"}, "notes_on_the_results": {"notes": ["The bands are r²SCAN's, corrected by a fit to HSE06's own levels at 50 k-points. Near the edges the fit misses a point that is left out of it by about 5 meV, on average.", "The bands have an overlap of 1.05 eV, against an overlap of 0.96 eV in r²SCAN with spin–orbit coupling. A narrow gap or an overlap can change much with the method, and these results with it.", "Within 0.3 eV of their bottom, the conduction bands have minima at a point near k = (0.5, 0.5, 0.11) (2 valleys). Here k is in the reciprocal axes of the conventional cell. Valleys with a barrier of under 15 meV between them count as one.", "BoltzTraP2 interpolated the bands from 816 k-points that symmetry leaves distinct, and misses further points in and around the overlap by about 2 meV.", "If the real crystal has a gap, even HSE06 may leave it too narrow or closed, since the structure was relaxed without one, which can move the bonds that set it.", "The undoped crystal's own electrons and holes change the coefficient by 10 μV/K or more up to 10²¹ per cm³ at 300 K, up to 10²¹ at 600 K and up to 10²¹ at 900 K, and the second set's often at heavier doping and lower temperature too. Those values, of which some even have their sign reversed, hang on the overlap, and on giving electrons and holes the same relaxation time.", "The undoped values hang on the overlap, and the coefficient above all on the assumption that electrons and holes have the same relaxation time.", "The values without an axis are for grains of all orientations side by side. It can conduct under 5% as well along b as it does at best, so the coefficient there is of little use, and a few carriers of the other sign can set it.", "The highest power factor is sought among the dopings of 10¹⁷ to 10²¹ per cm³ that give the coefficient the carriers' own sign, and leave the Fermi level within 0.5 eV of the overlap. At 600 K it is still rising at one of those limits. At 900 K there is no such doping. At 300 and 600 K its coefficient is under 100 μV/K in size, so the carriers' own conduction of heat would leave a poor thermoelectric."]}, "run_times": {"this_property": ["r²SCAN single point, 2 runs (6 atoms): 8 s (64 k-points) and 24 s (672 k-points) on 4 vCPUs (Intel Xeon).", "r²SCAN single point with band energies (6 atoms, 336 k-points, bands at 286 k-points): 8 s on 16 vCPUs (Intel Xeon).", "r²SCAN+SOC single point with band energies, 11 runs (6 atoms, 378 k-points): from 13 s (bands at 130 k-points) to 33 s (bands at 136 k-points) on 16 vCPUs, summing to 4.3 min.", "Gaussian-process model of a hybrid's correction to the bands, 3 runs: 1 to 2 s each on 4 vCPUs (AMD EPYC), summing to 4 s.", "HSE06+SOC single point with band energies, 2 runs (6 atoms, 60 k-points, light settings): 71 s (bands at 18 k-points) and 76 s (bands at 14 k-points) on 16 vCPUs (Intel Xeon).", "BoltzTraP2, band interpolation and Boltzmann transport (6 atoms, 3 bands, 816 irreducible k-points): 24 s on 4 vCPUs (AMD EPYC).", "BoltzTraP2, band interpolation and search for valleys (6 atoms, 3 bands, 816 irreducible k-points): 24 s on 4 vCPUs (AMD EPYC).", "Together these used 1.9 vCPU-hours."]}}